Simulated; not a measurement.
{"material": "amorphous SiO₂/largely crystalline HfO₂ with an oxide layer of 75% P and 25% La", "family": "dipole layers between amorphous silica and largely crystalline hafnia", "design": {"dopant": "La", "codopant": "P", "share": 75}, "added_cations_1e14_per_cm2": {"La": 1.81, "P": 5.44}, "method": "Learned potentials made this structure. NEP89 quenched the two films, and PET-MAD relaxed them, and then, with every mass set to 25 u, melted the middle of the stack at 5000 K, held it at 3200 K for 4.5 ps, cooled it to 1400 K in 9 ps and then to 100 K, and relaxed it. r²SCAN at 500 eV (PAW, Γ point, dipole correction) then relaxed it for up to 12 steps, towards 0.12 eV/Å. Atoms tagged 0 stayed where the potentials put them, and those tagged 2 moved as one body. The undoped stacks' and crystalline oxides' values were calculated beforehand in the DFT code, with the same PAW files. A threshold shift is the vacuum step of a blank, which is the same stack with a layer of HfO₂, less this stack's. In trials with P alone, no chain of bonds joined the silica to the hafnia in 3 of 16 cells. The shift of such a cell is that of two separate faces with the oxide between them, and not of a bonded gate stack.", "check_against_measurements": "This method missed its check: for six elements, differences between mean shifts were 0.32 V off, where 0.25 was allowed and predicting no change gives 0.44. That supports a large change's direction, and not its size. The other quantities are unchecked. No measured shift was compared for P.", "limits": "There is no silicon channel, gate metal or fixed charge, and the layer was put at the interface by hand. The potentials have no explicit long-range electrostatics. PET-MAD's energies favour large dipoles more than r²SCAN's do, so it probably exaggerates differences between layers. The slab's free faces can set its gap. The melt's height is fixed by an assumed volume for each oxide, which the added thickness mostly repeats.", "note": "This is one small glass. Its step scatters from glass to glass by 0.6 to 1.2 V, depending on the layer, so only the mean of many is a prediction. A state's shares are as the DFT code divides it among the atoms, and another division would give other shares.", "zero_of_the_shifts": "The blank only adds HfO₂ to HfO₂, which should shift nothing, yet its vacuum step lies 0.26 ± 0.05 V from that of the stack with no layer, for an unknown cause. So the zero of these shifts is unsure by about that much, and those from the blank were mostly more negative than the measured ones.", "threshold_shift_of_all_cells_V": {"mean": -0.51, "standard_error": 0.103, "cells": 127, "mean_from_the_stack_with_no_layer": -0.246}, "r2SCAN": {"vacuum_step_hafnia_less_silica_eV": -1.242, "slab_gap_eV": 4.242, "highest_filled_state_shares": {"Si": 0.0, "O": 0.95, "Hf": 0.01, "P": 0.03, "La": 0.0}, "lowest_empty_state_shares": {"Si": 0.0, "O": 0.12, "Hf": 0.13, "P": 0.0, "La": 0.75}, "threshold_shift_V": -0.266, "largest_force_left_eV_per_angstrom": 0.072, "dopants": {"La": {"effective_coordination_number": 6.9, "oxygen_bond_angstrom": 2.509, "share_of_its_oxygens_on_Si": 0.0, "share_of_its_oxygens_on_Hf": 0.57}, "P": {"effective_coordination_number": 3.88, "oxygen_bond_angstrom": 1.539, "share_of_its_oxygens_on_Si": 0.05, "share_of_its_oxygens_on_Hf": 0.55}}, "Si_O_Si_bridges": 47, "oxygens_on_one_Si": 2, "O_O_bonds": 0}, "structure_from_the_learned_potentials": {"cell_angstrom": [10.5, 10.5, 30.0], "elements": "Si O O O O O O Si O Si O O Si O Si Si O O O O O O O Si O Si Si Si O Si O O Si O Si O O O Si Si O O O O O O Si Si O O O O O O Si Si O O O O O Si Si O O O O Si O Si O Si O Hf Hf O Hf Hf Hf O O Hf Hf O O Hf Hf O Hf O O O O O O O Hf O Hf Hf O O O Hf O O O O O O Hf O O Hf O O O Hf O O O Hf O O O Hf O Hf O O O O O O O Hf Hf O Hf Hf O O O O P O O O O O O O O P O La P P O O O O P O O P O O O La", "tags": "00010101010100010110011010101001110000010110100111100011001011001011111012222121222122121121212221111221221122111111122222211221112121211221211111111111111111111111111111", "positions_angstrom": [[4.192, 7.309, 6.2], [10.113, 2.678, 6.876], [5.676, 0.878, 5.078], [6.329, 3.817, 11.369], [7.445, 2.252, 6.583], [4.216, 7.088, 12.159], [2.158, 2.069, 6.354], [5.585, 7.896, 11.752], [2.629, 6.923, 5.972], [1.032, 2.105, 12.43], [1.363, 6.406, 8.3], [2.396, 5.714, 10.67], [7.486, 5.762, 8.534], [6.693, 7.176, 8.421], [5.198, 10.013, 5.897], [8.27, 0.325, 9.681], [8.448, 8.192, 6.333], [7.794, 5.289, 9.99], [0.743, 7.674, 10.782], [10.499, 6.681, 5.932], [5.989, 3.708, 5.21], [3.925, 2.757, 10.228], [1.037, 3.264, 15.526], [3.377, 1.341, 7.15], [1.604, 8.06, 13.461], [1.363, 6.176, 6.672], [9.341, 10.49, 12.373], [5.959, 2.256, 5.96], [5.934, 9.323, 12.444], [1.162, 3.162, 7.036], [6.44, 9.789, 6.918], [8.545, 4.64, 12.335], [1.081, 6.293, 9.93], [9.434, 0.158, 10.771], [8.837, 1.728, 7.18], [5.156, 6.067, 5.84], [8.263, 9.516, 8.736], [6.666, 4.734, 7.58], [5.213, 7.354, 9.038], [10.131, 4.919, 12.016], [4.788, 8.552, 5.294], [5.327, 1.6, 12.205], [4.798, 5.965, 9.868], [4.737, 2.256, 7.06], [6.847, 0.465, 10.452], [1.644, 3.34, 8.591], [6.424, 5.077, 5.986], [6.415, 0.354, 12.026], [7.84, 0.453, 12.858], [8.025, 0.901, 18.912], [0.457, 3.627, 12.614], [8.926, 6.031, 7.85], [8.643, 1.626, 8.788], [3.774, 10.405, 6.566], [4.902, 3.061, 11.513], [7.251, 5.145, 11.48], [4.245, 7.67, 7.797], [7.83, 5.786, 5.485], [5.34, 8.432, 10.218], [1.404, 4.589, 6.349], [10.402, 6.287, 12.822], [0.423, 7.786, 12.424], [8.938, 6.659, 6.34], [8.978, 0.225, 6.568], [10.353, 1.12, 12.972], [2.813, 1.052, 8.647], [10.465, 5.189, 10.436], [2.461, 2.316, 9.626], [1.493, 1.948, 10.881], [3.876, 5.763, 11.247], [6.7, 6.647, 11.924], [8.029, 9.513, 7.126], [2.32, 1.632, 13.331], [9.55, 1.595, 24.496], [4.302, 9.428, 23.395], [0.803, 7.989, 24.919], [6.05, 1.593, 24.496], [0.66, 3.199, 19.487], [9.55, 6.844, 24.495], [4.31, 9.669, 21.345], [2.552, 8.312, 23.102], [7.799, 9.431, 23.398], [2.551, 6.841, 24.492], [4.443, 6.849, 20.401], [0.797, 5.548, 24.861], [0.801, 4.178, 23.393], [9.522, 5.983, 20.858], [7.796, 5.551, 24.868], [2.519, 0.056, 20.762], [0.666, 4.449, 21.149], [7.802, 2.743, 24.922], [9.07, 5.288, 16.578], [6.051, 3.064, 23.106], [3.573, 9.897, 13.831], [7.802, 7.992, 24.922], [4.3, 7.989, 24.921], [7.799, 4.181, 23.396], [3.857, 1.271, 19.783], [5.988, 0.022, 20.575], [7.715, 3.102, 19.605], [6.185, 2.023, 20.382], [2.551, 3.061, 23.101], [4.298, 2.74, 24.92], [0.897, 8.115, 18.523], [7.796, 0.302, 24.87], [9.539, 0.342, 22.911], [6.051, 4.407, 19.411], [2.391, 6.837, 18.849], [0.803, 2.74, 24.92], [2.546, 0.337, 22.91], [2.505, 5.804, 20.663], [7.847, 9.929, 21.197], [0.75, 6.979, 20.7], [4.465, 3.201, 19.711], [1.23, 8.144, 16.632], [2.628, 4.08, 19.59], [3.915, 8.78, 16.74], [0.801, 9.428, 23.394], [9.549, 8.316, 23.107], [6.046, 0.341, 22.91], [0.797, 0.299, 24.863], [4.3, 4.179, 23.393], [2.547, 5.587, 22.909], [4.571, 6.179, 17.62], [7.821, 6.97, 20.926], [6.051, 6.841, 24.495], [6.045, 5.59, 22.909], [6.195, 5.84, 20.822], [0.696, 9.66, 21.268], [4.361, 4.395, 21.34], [4.301, 0.298, 24.866], [10.085, 10.151, 18.672], [6.052, 8.314, 23.107], [2.535, 9.391, 19.069], [9.538, 5.591, 22.91], [2.578, 8.426, 15.164], [9.62, 0.38, 20.779], [9.55, 3.065, 23.107], [2.551, 1.592, 24.493], [4.17, 7.963, 18.595], [4.3, 5.547, 24.865], [9.722, 6.955, 18.486], [7.793, 4.372, 21.288], [1.192, 1.482, 20.303], [9.219, 0.736, 17.912], [5.468, 4.617, 15.99], [9.921, 2.156, 17.97], [3.091, 4.395, 16.526], [7.388, 3.414, 17.484], [2.142, 2.359, 17.654], [5.061, 2.655, 17.553], [1.961, 0.033, 15.439], [9.125, 4.746, 19.108], [8.72, 5.872, 17.929], [9.785, 8.961, 12.677], [9.136, 3.022, 15.716], [4.183, 5.512, 16.333], [2.971, 0.673, 14.412], [6.658, 2.562, 15.378], [3.717, 6.445, 15.25], [3.928, 1.528, 15.209], [8.898, 0.562, 16.464], [6.116, 3.251, 16.594], [4.087, 4.385, 12.124], [7.332, 6.333, 18.167], [1.746, 3.588, 16.818], [9.385, 2.362, 20.521], [5.452, 9.511, 18.945], [0.867, 4.419, 17.742], [3.736, 0.547, 17.365]]}, "structure_after_r2SCAN": {"cell_angstrom": [10.5, 10.5, 30.0], "elements": "Si O O O O O O Si O Si O O Si O Si Si O O O O O O O Si O Si Si Si O Si O O Si O Si O O O Si Si O O O O O O Si Si O O O O O O Si Si O O O O O Si Si O O O O Si O Si O Si O Hf Hf O Hf Hf Hf O O Hf Hf O O Hf Hf O Hf O O O O O O O Hf O Hf Hf O O O Hf O O O O O O Hf O O Hf O O O Hf O O O Hf O O O Hf O Hf O O O O O O O Hf Hf O Hf Hf O O O O P O O O O O O O O P O La P P O O O O P O O P O O O La", "tags": "00010101010100010110011010101001110000010110100111100011001011001011111012222121222122121121212221111221221122111111122222211221112121211221211111111111111111111111111111", "positions_angstrom": [[4.192, 7.309, 6.2], [10.113, 2.678, 6.876], [5.676, 0.878, 5.078], [6.315, 3.905, 11.418], [7.445, 2.252, 6.583], [4.114, 7.187, 12.092], [2.158, 2.069, 6.354], [5.488, 7.999, 11.73], [2.629, 6.923, 5.972], [0.903, 2.248, 12.281], [1.363, 6.406, 8.3], [2.328, 5.733, 10.672], [7.486, 5.762, 8.534], [6.693, 7.176, 8.421], [5.198, 10.013, 5.897], [8.259, 0.33, 9.674], [8.448, 8.192, 6.333], [7.744, 5.334, 10.015], [0.768, 7.789, 10.748], [10.499, 6.681, 5.932], [5.989, 3.708, 5.21], [3.881, 2.804, 10.255], [1.123, 4.239, 15.138], [3.377, 1.341, 7.15], [1.593, 8.412, 13.372], [1.363, 6.176, 6.672], [9.329, 10.534, 12.354], [5.959, 2.256, 5.96], [5.827, 9.423, 12.428], [1.162, 3.162, 7.036], [6.44, 9.789, 6.918], [8.485, 4.946, 12.412], [1.062, 6.392, 9.914], [9.425, 0.185, 10.754], [8.837, 1.728, 7.18], [5.156, 6.067, 5.84], [8.263, 9.516, 8.736], [6.666, 4.734, 7.58], [5.213, 7.354, 9.038], [10.054, 5.105, 11.941], [4.788, 8.552, 5.294], [5.341, 1.684, 12.159], [4.756, 5.986, 9.86], [4.737, 2.256, 7.06], [6.83, 0.48, 10.425], [1.644, 3.34, 8.591], [6.424, 5.077, 5.986], [6.395, 0.42, 11.998], [7.826, 0.499, 12.819], [8.075, 2.082, 18.508], [0.184, 3.696, 12.452], [8.926, 6.031, 7.85], [8.643, 1.626, 8.788], [3.774, 10.405, 6.566], [4.88, 3.146, 11.522], [7.167, 5.275, 11.502], [4.245, 7.67, 7.797], [7.83, 5.786, 5.485], [5.307, 8.478, 10.175], [1.404, 4.589, 6.349], [10.529, 6.387, 12.809], [0.443, 7.933, 12.389], [8.938, 6.659, 6.34], [8.978, 0.225, 6.568], [10.441, 1.101, 12.9], [2.813, 1.052, 8.647], [10.36, 5.369, 10.373], [2.452, 2.323, 9.611], [1.381, 1.968, 10.77], [3.818, 5.826, 11.229], [6.603, 6.763, 11.915], [8.029, 9.513, 7.126], [2.286, 2.292, 13.139], [9.54, 2.797, 24.104], [4.292, 10.63, 23.003], [0.794, 9.191, 24.527], [6.041, 2.795, 24.104], [0.682, 4.358, 19.1], [9.54, 8.046, 24.103], [4.299, 10.827, 20.965], [2.542, 9.514, 22.71], [7.79, 10.633, 23.006], [2.542, 8.043, 24.1], [4.453, 7.982, 20.086], [0.788, 6.75, 24.47], [0.791, 5.38, 23.001], [9.489, 7.153, 20.452], [7.786, 6.753, 24.476], [2.522, 1.225, 20.372], [0.673, 5.637, 20.755], [7.792, 3.945, 24.53], [9.128, 6.51, 16.195], [6.042, 4.266, 22.715], [3.397, 10.524, 13.5], [7.793, 9.194, 24.531], [4.291, 9.191, 24.529], [7.79, 5.383, 23.004], [3.915, 2.417, 19.439], [5.96, 1.205, 20.198], [7.735, 4.264, 19.2], [6.213, 3.195, 19.975], [2.542, 4.263, 22.709], [4.289, 3.942, 24.529], [0.864, 9.284, 18.283], [7.786, 1.504, 24.479], [9.529, 1.544, 22.519], [6.07, 5.552, 19.01], [2.391, 8.0, 18.558], [0.794, 3.942, 24.528], [2.537, 1.539, 22.518], [2.491, 6.94, 20.302], [7.834, 11.131, 20.808], [0.72, 8.158, 20.329], [4.478, 4.357, 19.29], [1.179, 9.108, 16.4], [2.634, 5.233, 19.208], [3.947, 9.725, 16.428], [0.792, 10.63, 23.002], [9.54, 9.518, 22.715], [6.037, 1.542, 22.519], [0.788, 1.5, 24.472], [4.291, 5.38, 23.002], [2.538, 6.789, 22.517], [4.48, 7.142, 17.373], [7.792, 8.137, 20.528], [6.042, 8.043, 24.103], [6.035, 6.792, 22.517], [6.194, 6.975, 20.446], [0.686, 10.841, 20.859], [4.371, 5.521, 20.942], [4.292, 1.5, 24.474], [10.113, 11.31, 18.281], [6.042, 9.516, 22.715], [2.568, 10.539, 18.704], [9.529, 6.793, 22.518], [2.54, 9.218, 14.957], [9.607, 1.572, 20.38], [9.541, 4.267, 22.715], [2.542, 2.794, 24.102], [4.174, 9.042, 18.275], [4.291, 6.749, 24.473], [9.666, 8.145, 18.176], [7.806, 5.549, 20.895], [1.209, 2.66, 19.915], [9.268, 1.905, 17.507], [5.564, 5.742, 15.661], [9.992, 3.305, 17.585], [3.17, 5.391, 16.05], [7.462, 4.547, 17.08], [2.271, 3.422, 17.278], [5.143, 3.731, 17.124], [2.079, 0.897, 15.288], [9.125, 5.912, 18.695], [8.711, 7.066, 17.537], [9.691, 8.98, 12.64], [9.232, 4.271, 15.321], [4.241, 6.537, 16.025], [3.029, 1.36, 14.146], [6.73, 3.707, 14.955], [3.833, 7.489, 14.946], [4.158, 2.16, 14.742], [8.946, 1.739, 16.064], [6.202, 4.351, 16.193], [4.068, 4.474, 12.114], [7.307, 7.494, 17.72], [1.827, 4.606, 16.416], [9.402, 3.552, 20.142], [5.442, 10.655, 18.578], [0.939, 5.482, 17.29], [3.876, 1.557, 17.023]]}, "run_times": ["melt and quench of 2 cells with the learned potential PET-MAD, 64 runs (170 atoms): 2,454 to 5,757 s each on 4 vCPUs (AMD EPYC, Intel Xeon).", "r²SCAN relaxation, 128 runs (170 atoms): 108 to 1,222 s each on 16 vCPUs (AMD EPYC, Intel Xeon).", "HSE06 single point, 4 runs (170 atoms): 408 to 921 s each on 16 vCPUs (AMD EPYC, Intel Xeon)."]}